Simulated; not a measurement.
{"material": "amorphous Sb₅₃Te₄₇", "family": "selector and phase-change alloys", "design": {"base": "Te", "second": "Sb", "second_percent": 53, "third": null, "third_percent": 0, "fourth": null, "fourth_percent": 0}, "nominal_atomic_percent": {"Sb": 53.0, "Te": 47.0}, "method": "One cell of this glass, which learned potentials quenched from the melt and DFT then relaxed. One cell's values scatter about the glass's. The melts were cooled under a load, which was chosen to bring six trial glasses near their measured densities. So fast a quench leaves more disorder than a real glass has, and the composition may really crystallise or unmix. VASP then calculated the cells in r²SCAN+rVV10 at one k-point, without spin. A cell counts as relaxed if no force is over 0.15 eV/Å. A learned potential proposes how the ions follow a strain or a field, and directions in which it slides are pinned. That can leave one cell's modulus a fifth too high. The moduli are Voigt's averages, an upper bound. Neighbours are counted within 0.4 Å of the sum of their covalent radii but not across four-membered rings, and their means are over the atoms. The mean bond length averages each kind of bond's median. The formation energy is from the elements' crystals and molecules, whose runs had their own cutoff and k-meshes, with no correction. The electrons' responses are plain r²SCAN's. The spectrum is of independent electrons on a finer mesh, with the empty bands raised by HSE06's shift. Tauc's line is fitted where α is 100,000 to 400,000 per cm. The index is at 1550 nm, from that spectrum alone. The index leaves out the defects' absorption, below the Tauc gap or under 0.25 eV in r²SCAN. A nearly gapless cell's index can be a fifth from the others'.", "check_against_measurements": {"summary": "Against measurements on chalcogenide films and glasses, this method's mean error, and its root-mean-square error in a change, were: density 3% low and 4% (32 cases, and 1 with no value); Young's modulus 14% low and 20% (32 cases); index 7% high and 11% (18 cases); dielectric constant κ 4% high and 24% (8 cases, and 2 with no value); Tauc gap 22% low and 29% (27 cases). Over amorphous materials of all sorts, they were 1% high and 2% for 50 bond lengths, and 1% high and 13% for 53 coordination numbers. Between like materials the Tauc gap did no better than predicting no change. There were too few cases to judge dielectric constant κ. No formation energy or thermal conductivity was compared.", "properties": {"density": {"bar": "met", "least_change_taken_as_resolved": "10%"}, "Young's modulus": {"bar": "missed, with an error in a change of 20%, against a bar of 13% and 44% for predicting no change", "least_change_taken_as_resolved": "22%"}, "refractive index": {"bar": "missed, with an error in a change of 11%, against a bar of 3.5% and 22% for predicting no change", "least_change_taken_as_resolved": "13%"}, "mean bond length": {"bar": "missed, with an error in a change of 2.7% among films, against a bar of 2% and 22% for predicting no change", "least_change_taken_as_resolved": "4%"}, "mean coordination number": {"bar": "missed, with an error in a change of 13% (15% among films), against a bar of 10% and 69% for predicting no change", "least_change_taken_as_resolved": "17%"}}, "failed": {"Tauc gap, between like materials": "an error in a change of 29%, against a bar of 9% and 24% for predicting no change"}}, "atoms_in_the_cell": {"Sb": 52, "Te": 46}, "density_g_per_cm3": 5.926, "youngs_modulus_gpa": 20.002, "mean_coordination": 2.796, "mean_bond_length_angstrom": 2.909, "formation_energy_ev_per_atom": 0.036, "refractive_index": 5.502, "tauc_gap_ev": 0.334, "bulk_modulus_gpa": 16.731, "shear_modulus_gpa": 7.688, "hse06_gap_between_levels_at_gamma_ev": 0.566, "failures": ["It gave no response to a field. Its gap in r²SCAN is under 0.25 eV, which is too narrow for a finite field."], "structure_from_the_learned_potential": {"cubic_cell_side_angstrom": 14.793, "positions_angstrom": {"Sb": [[5.702, 10.691, 13.226], [2.504, 13.861, 10.829], [8.876, 14.255, 14.44], [13.717, 0.076, 10.564], [10.481, 5.466, 1.302], [13.854, 12.009, 3.855], [5.878, 7.764, 6.5], [0.991, 2.73, 13.126], [3.046, 3.64, 5.398], [5.017, 1.674, 11.482], [4.793, 7.992, 13.727], [10.536, 9.641, 9.318], [12.156, 11.987, 9.727], [12.168, 10.954, 1.41], [8.256, 9.517, 11.083], [3.313, 10.544, 2.209], [6.277, 5.614, 10.912], [7.421, 6.918, 13.496], [12.388, 4.301, 11.268], [11.227, 13.803, 1.581], [13.268, 6.449, 1.666], [6.166, 13.792, 8.832], [7.578, 4.589, 6.629], [8.972, 2.319, 13.735], [11.024, 13.921, 5.765], [12.422, 7.563, 4.185], [11.741, 3.361, 4.771], [6.569, 9.947, 8.646], [10.107, 10.03, 14.183], [11.625, 1.63, 12.146], [8.908, 6.726, 10.079], [14.021, 4.021, 3.025], [6.907, 13.611, 5.973], [12.954, 4.316, 7.277], [6.763, 13.798, 1.572], [4.48, 11.187, 4.982], [8.709, 12.674, 12.01], [9.903, 1.3, 8.885], [3.493, 3.033, 2.587], [12.342, 7.763, 10.566], [14.117, 10.473, 13.312], [3.155, 11.591, 14.246], [0.943, 8.767, 2.048], [2.829, 6.833, 3.133], [8.445, 11.181, 6.824], [10.594, 9.723, 3.545], [6.39, 2.732, 0.337], [1.943, 6.658, 11.326], [2.771, 14.688, 6.83], [4.256, 11.692, 8.341], [2.818, 13.894, 2.726], [0.348, 8.127, 7.758]], "Te": [[1.349, 5.679, 8.71], [11.658, 12.386, 12.575], [8.784, 7.172, 7.185], [4.754, 1.045, 4.811], [7.583, 2.755, 11.093], [7.044, 5.353, 0.999], [3.23, 8.869, 6.01], [0.609, 12.591, 1.366], [12.991, 0.061, 3.914], [4.809, 1.505, 8.637], [1.616, 12.569, 5.231], [14.556, 9.583, 10.436], [1.28, 1.374, 2.164], [12.486, 0.922, 7.789], [12.466, 7.205, 7.431], [3.419, 4.342, 12.113], [9.23, 8.151, 1.496], [7.06, 9.796, 4.662], [5.962, 13.758, 11.922], [0.553, 13.873, 12.834], [0.618, 5.418, 5.051], [8.431, 1.226, 6.382], [5.077, 8.334, 1.966], [2.368, 5.114, 0.983], [4.502, 7.967, 10.634], [5.24, 5.125, 8.149], [0.972, 1.948, 6.288], [9.523, 13.078, 9.168], [1.701, 8.85, 13.882], [7.724, 2.078, 2.735], [9.276, 12.981, 3.471], [10.401, 4.172, 8.663], [0.793, 13.305, 8.666], [0.651, 2.318, 10.344], [13.075, 1.529, 14.498], [5.988, 5.581, 4.473], [3.174, 11.1, 10.96], [12.322, 8.258, 13.525], [7.201, 11.027, 0.845], [10.028, 5.536, 4.18], [14.752, 9.262, 4.719], [14.351, 5.177, 13.241], [10.194, 5.4, 12.747], [4.317, 14.338, 0.074], [12.27, 11.424, 6.368], [10.423, 2.248, 1.633]]}}, "structure_relaxed_by_dft": {"cubic_cell_side_angstrom": 15.064, "positions_angstrom": {"Sb": [[5.967, 10.846, 13.604], [2.62, 14.109, 11.027], [9.168, 14.619, 14.633], [13.956, 14.9, 10.686], [10.603, 5.62, 1.564], [14.254, 12.256, 3.92], [5.719, 8.029, 6.397], [0.858, 2.346, 13.558], [3.459, 3.966, 5.52], [5.526, 1.702, 11.873], [4.843, 8.207, 14.032], [10.668, 9.666, 9.335], [12.229, 12.004, 9.926], [12.439, 11.148, 1.471], [8.352, 9.637, 11.066], [3.212, 10.774, 2.104], [6.209, 5.663, 11.259], [7.417, 6.974, 13.594], [12.661, 4.312, 11.832], [11.481, 13.982, 1.519], [13.441, 6.511, 1.783], [6.455, 14.146, 9.11], [7.191, 4.661, 6.802], [9.379, 2.609, 13.969], [11.395, 14.433, 5.654], [12.567, 7.758, 4.28], [11.961, 3.434, 4.925], [6.698, 10.074, 8.661], [10.465, 10.242, 14.526], [11.837, 1.609, 12.727], [8.742, 6.875, 10.283], [14.286, 4.291, 3.377], [7.036, 13.965, 6.239], [13.111, 4.066, 7.534], [7.068, 14.036, 1.55], [4.205, 11.594, 4.915], [8.947, 12.793, 12.435], [10.22, 1.307, 9.088], [3.946, 3.443, 2.25], [12.441, 7.696, 10.526], [14.477, 10.345, 13.133], [3.4, 11.852, 14.437], [0.865, 8.903, 1.949], [2.885, 7.01, 2.915], [8.518, 11.491, 6.881], [10.797, 9.941, 3.562], [6.22, 2.742, 0.33], [1.909, 6.44, 11.72], [3.044, 0.188, 6.912], [4.57, 12.022, 8.581], [2.913, 14.435, 2.649], [0.385, 7.644, 7.664]], "Te": [[1.164, 5.427, 9.176], [11.901, 12.47, 12.784], [8.537, 7.166, 7.47], [4.926, 1.416, 5.025], [7.961, 2.867, 11.203], [7.106, 5.365, 0.852], [3.123, 9.156, 5.748], [0.849, 12.89, 1.459], [13.377, 0.092, 3.751], [4.912, 1.467, 9.016], [1.62, 13.044, 5.395], [14.671, 9.502, 10.32], [1.626, 1.827, 2.131], [12.83, 0.92, 7.9], [12.666, 7.096, 7.606], [3.438, 4.091, 12.256], [9.395, 8.364, 1.596], [6.986, 10.073, 4.763], [6.234, 14.032, 12.228], [0.603, 14.073, 12.979], [0.738, 5.734, 5.342], [8.679, 1.222, 6.675], [5.131, 8.563, 1.997], [2.763, 5.387, 0.597], [4.416, 7.949, 10.952], [4.62, 5.158, 7.97], [1.357, 2.394, 6.676], [9.654, 13.228, 9.435], [1.664, 8.84, 14.017], [7.785, 2.089, 2.652], [9.484, 13.424, 3.465], [10.574, 4.15, 8.761], [0.81, 13.777, 8.863], [0.152, 2.376, 10.774], [13.44, 1.489, 15.004], [6.211, 5.838, 4.423], [3.265, 11.342, 11.04], [12.491, 8.385, 13.666], [7.326, 11.211, 1.003], [10.201, 5.577, 4.486], [14.936, 9.445, 4.684], [14.692, 5.003, 13.704], [10.489, 5.361, 13.42], [4.423, 14.485, 0.066], [12.546, 11.947, 6.381], [10.417, 2.376, 1.704]]}}, "run_times": ["melt and quench on a learned NEP in LAMMPS, and an anneal on PET-MAD-S 1.6, 6 runs (98 to 102 atoms): 851 to 1,510 s each on 4 vCPUs (AMD EPYC, Intel Xeon).", "r²SCAN+rVV10 relaxation in VASP, 5 runs (98 to 102 atoms): 993 to 1,884 s each on 16 vCPUs (AMD EPYC, Intel Xeon).", "r²SCAN response to a field in VASP, with no result, 3 runs: 64 to 14,322 s each on 16 vCPUs (AMD EPYC).", "r²SCAN+rVV10 elastic constants in VASP, 5 runs (98 to 102 atoms): 784 to 2,168 s each on 16 vCPUs (AMD EPYC).", "HSE06 levels in VASP, 4 runs (98 to 102 atoms): 139 to 231 s each on 16 vCPUs (AMD EPYC).", "r²SCAN optical spectrum in VASP, 4 runs (98 to 102 atoms): 419 to 632 s each on 16 vCPUs (AMD EPYC, Intel Xeon).", "r²SCAN response to a field in VASP (102 atoms): 4,395 s on 16 vCPUs (AMD EPYC).", "r²SCAN+rVV10 force constants in VASP (102 atoms): 818 s on 16 vCPUs (AMD EPYC)."]}